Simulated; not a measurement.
{"formula": "RbLiCuF6", "space_group": "Imma", "property": "relaxed structure and formation energy", "method": {"name": "r²SCAN", "program": "dft", "known_error": "On oxides and halides in our tests, it missed measured formation enthalpies by 0.07 eV per atom and volumes by 1% on average. Its competing phases and elements may have used any of our builds. Put on one zero, their energies agreed within 0.13 meV per atom in nine of ten, but about one magnetic run in fifty ended in another state."}, "notes": ["DFT took every step of the relaxation. No distortion of lower symmetry was looked for, except any that an order of spins or orbitals brings, so the crystal may be unstable against one.", "The hull is built from a list of measured and predicted phases of these elements, in the same method. Most of those were relaxed by a learned potential and then loosely by DFT, which in a few left the potential's cell as it was.", "In our tests the cohesive energies of 22 transition metals missed by 0.4 eV per atom on average, and a compound carries its elements' errors in proportion.", "A label such as F1 counts that element's sites, in the structure's order.", "The formation energy is relative to bcc Rb, bcc Li, fcc Cu and F₂ molecules.", "Our list of phases has no other structure of this formula, so none was compared.", "Its gap is called direct or indirect in the zone of the magnetic cell, which is twice as large as the crystal's primitive cell and folds its bands.", "r²SCAN can choose the wrong magnetic order, or give one to a crystal that really has none."], "caution": "Some of these results are doubtful; see the notes after them.", "values": {"formation_energy_eV_per_atom": -2.139, "energy_above_hull_meV_per_atom": 58, "cohesive_energy_eV_per_atom": 3.42, "band_gap_eV": 0.28, "gap_is_direct": true, "least_direct_gap_eV": 0.28, "density_g_per_cm3": 3.63, "volume_Å3_per_atom": 13.74, "magnetic_order": "antiferromagnetic", "kind_of_order_is_decided_in_this_method": true, "net_moment_μB_per_formula_unit": 0.0, "dimensions_of_bonding": 3, "is_polar": false, "nearest_neighbours_Å": {"Cu–F": 1.79, "Li–F": 1.85, "Rb–F": 2.74}, "neighbours": {"Rb": "12 F (5 at 2.74 to 2.98 and 7 at 3.36 to 3.46 Å) [6 more F at 3.73 to 3.80 Å]", "Li": "6 F (2 at 1.85 and 4 at 2.05 Å) [LiF₆ octahedron, uneven bonds, angles 83 to 97°]", "Cu": "6 F (4 at 1.79 and 2 at 1.92 Å) [CuF₆ octahedron]", "F1": "2 Li at 1.85 Å (129° apart) and 1 Rb at 2.74 Å", "F2": "2 Cu at 1.92 Å (144° apart) and 3 Rb (2 at 3.36 and 1 at 3.46 Å)", "F3": "1 Cu at 1.79 Å, 1 Li at 2.05 Å and 1 Rb at 2.98 Å"}, "shortest_distances_of_other_pairs_Å": {"Li–Li": 3.34, "Li–Cu": 3.54, "Cu–Cu": 3.66, "Rb–Li": 3.92, "Rb–Cu": 3.94}, "lowest_mixture_of_other_formulas": [{"formula": "Rb2CuF6", "space_group": "I4/mmm", "share_of_atoms": 0.5, "formation_energy_eV_per_atom": -2.212, "structure_is_from": "the Materials Project"}, {"formula": "Li3CuF6", "space_group": "R3", "share_of_atoms": 0.278, "formation_energy_eV_per_atom": -2.603, "structure_is_from": "our own calculations"}, {"formula": "LiCuF4", "space_group": "P2_1/c", "share_of_atoms": 0.167, "formation_energy_eV_per_atom": -2.191, "structure_is_from": "the Materials Project"}, {"formula": "F2", "space_group": "C2/c", "share_of_atoms": 0.056, "formation_energy_eV_per_atom": -0.048, "structure_is_from": "the Materials Project"}], "energy_above_that_mixture_meV_per_atom": 58, "lower_form_from_a_second_start": {"space_group": "C2/m", "cell": {"a": 11.926, "b": 7.306, "c": 6.752, "beta": 124.07}, "sites": [["Rb", "4i", 0.358, 0, 0.6176], ["Li", "2a", 0, 0, 0], ["Li", "2c", 0, 0, 0.5], ["Cu", "4e", 0.25, 0.25, 0], ["F", "4i", 0.0766, 0, 0.3212], ["F", "4i", 0.2488, 0, 0.0853], ["F", "8j", 0.0979, 0.2841, 0.9842], ["F", "8j", 0.1553, 0.1958, 0.6877]]}}, "structure": {"cell": {"a": 6.676, "b": 7.315, "c": 10.128}, "sites": [["Rb", "4e", 0, 0.25, 0.5999], ["Li", "4c", 0.25, 0.25, 0.25], ["Cu", "4a", 0, 0, 0], ["F", "4e", 0, 0.25, 0.3293], ["F", "4e", 0, 0.25, 0.9416], ["F", "16j", 0.193, 0.0437, 0.1179]], "relaxed_in": "r²SCAN", "before_relaxation": {"source": "a calculated one from the Alexandria database", "space_group": "Imma", "cell": {"a": 6.791, "b": 7.616, "c": 10.117}, "sites": [["Rb", "4e", 0, 0.25, 0.6098], ["Li", "4c", 0.25, 0.25, 0.25], ["Cu", "4a", 0, 0, 0], ["F", "4e", 0, 0.25, 0.3352], ["F", "4e", 0, 0.25, 0.9512], ["F", "16j", 0.1921, 0.0348, 0.1223]]}}, "notes_on_the_results": {"notes": ["Through its 6 F, Li shares corners with 2 Li (Li–F–Li 129°) and 4 Cu. Through its 6 F, Cu shares corners with 4 Li and 2 Cu (Cu–F–Cu 144°). That count leaves out Rb.", "Started from a learned potential's guess instead, DFT relaxes the crystal into another form, with space group C2/m and 13.54 Å³ per atom, which is 4 meV per atom lower. That form is antiferromagnetic, with moments of up to 0.57 μB within atomic spheres.", "Neighbours in that form: Rb has 10 F at 2.78 to 3.07 Å. Li1 has 8 F (2 at 1.82, 4 at 2.41 and 2 at 2.69 Å, the nearest two 180° apart) [distorted LiF₈ hexagonal bipyramid]. Li2 has 6 F (2 at 1.88 and 4 at 2.11 Å, the nearest two 180° apart) [LiF₆ octahedron, uneven bonds, angles 79 to 101°]. Cu has 6 F (2 at 1.77, 2 at 1.79 and 2 at 1.92 Å) [CuF₆ octahedron]. F1 has 2 Li at 1.82 and 1.88 Å (132° apart) and 1 Rb at 2.78 Å. F2 has 2 Cu at 1.92 Å (145° apart), 1 Li at 2.69 Å and 1 Rb at 3.06 Å. F3 has 1 Cu at 1.77 Å, 1 Li at 2.41 Å and 2 Rb at 2.90 and 2.98 Å. F4 has 1 Cu at 1.79 Å, 1 Li at 2.11 Å and 2 Rb at 2.97 and 3.07 Å. The shortest Li–Li distance is 3.38 Å, Li–Cu 3.50 Å, Cu–Cu 3.65 Å, Rb–Li 3.88 Å and Rb–Cu 3.92 Å.", "The other values and the later notes are of the crystal, and not of that form.", "Without a U, the gap in r²SCAN of a compound with moments on an open d shell can be several times too narrow."]}, "run_times": {"relaxation_and_ground_state": ["The learned potential PET-MAD, first guess at the structure, which DFT may not use (18 atoms): 8 s on 4 vCPUs (AMD EPYC).", "r²SCAN single point, 5 runs (18 atoms): from 16 s (5×5×5 k-mesh, light settings) to 28 s (45 k-points, spin-polarised) on 4 vCPUs (Intel Xeon), summing to 1.7 min.", "r²SCAN single point, 42 runs: from 7 s (18 atoms, 128 k-points, spin-polarised, light settings) to 49 s (72 atoms, 32 k-points, spin-polarised, light settings) on 16 vCPUs (Intel Xeon), summing to 15 min.", "r²SCAN relaxation, 12 runs: from 9 s (18 atoms, 144 k-points, 6 steps) to 61 s (36 atoms, 84 k-points, spin-polarised, 7 steps) on 16 vCPUs (Intel Xeon), summing to 5.4 min.", "r²SCAN single point with band energies, 2 runs (36 atoms, 90 k-points, spin-polarised): 21 s (bands at 16 k-points) and 55 s (bands at 98 k-points) on 16 vCPUs.", "Together these used 5.8 vCPU-hours."]}}